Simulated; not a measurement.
{"series": "the O 1s line of O that is bonded to one Hf, one Si and one Zr at an interface, from that of the amorphous SiO₂ there, by the stack", "what_changes": "the stack, and the atom's own place and strain", "about": "These values are gathered from the members' own records, and the series may have further members that aren't given here. A pair of members is compared in the methods that have both. The methods disagree on it if two put it in opposite orders, each by more than any stated margin, and it's otherwise too close to tell if one is within that margin. Signs are counted likewise. A percentage is null where the mean size is within the margin. Agreement between methods doesn't show that they're right.", "quantities": [{"quantity": "its shift, in eV", "methods_and_checks": ["XPS binding energies by ΔSCF in VASP 6.6.1, with plane waves to 420 eV and PAW potentials, in the screened hybrid HSE06, the meta-GGA r²SCAN and the GGA PBEsol, each self-consistent. A binding energy is the total energy with one core electron taken from one atom, less the ground state's, with the atoms held. The valence electrons relax about the hole. The hole is spherical and has no spin, and the other core electrons are frozen, so there are no multiplets, spin–orbit splittings, satellites or widths. The structures were relaxed beforehand in our DFT code's HSE06. The runs have the one k-point (¼, ¼, ¼). The electron leaves the cell, and the hole's periodic images are removed by this study's own solution of Komsa and Pasquarello's model, with the layers' calculated optical permittivities. That leaves a lone hole at its nearest interface, with the thick layer on each side going on for ever, and with any layer of under 8.5 Å between them as it is. No layer has free carriers. Each binding energy is calculated as a difference from the same line in a gas, and put on an absolute scale by the measured O 1s at 539.9 eV in H₂O (as given in Huang, J. Chem. Theory Comput., 20, 7990, 2024). A shift uses no measured value. The valence edge of Si is its bulk's, at the layer's middle in the clean stack, in each functional's own bands, and a crystal's includes spin–orbit coupling. Its distance from this cell's last filled level is our DFT code's, with r²SCAN's for PBEsol. A measurement from the Fermi level is higher by that level's height over the edge. Against measurements, this study's HSE06 values (r²SCAN's at metals) were off on average by 0.32 eV (28.4%) in 55 shifts of atoms at interfaces or defects (with the right sign in 50 of the 51 of 0.3 eV or more), 0.33 eV (12.1%) in 16 shifts between layers (with the right sign in 16 of the 16 of 0.3 eV or more) and 0.42 eV (42% of a typical shift of 1 eV) in 38 lines counted from another element's or from a metal's Fermi level. Our marks are 25% with nine right signs in ten for each of the first two groups, and 0.5 eV for the third. By those, the first misses. Without GeO₂'s values, whose miss led us to change Ge's PAW file, the first group was 0.29 eV (26.6%) off, and the first misses. 49 more measured values have no calculated one. A measured peak's assignment to a bonding is itself often inferred, and some were measured on another shell, as Ga's and Ge's 3d. Of the shifts in the first two groups, O's 12 were 0.50 eV (32.1%) off. As a test of the frozen core, HSE06's shifts between gas molecules were set against all-electron ΔSCF in PySCF: O 1s was, on average over 15 shifts, 0.02 eV (1%) off. Each value is one atom's, in one small model, and atoms of one bonding differ by a few tenths of an eV in a glass. The core is frozen but for the hole."], "members": [{"member": "O139 in a stack of Hf₀.₅Zr₀.₅O₂/SiO₂ on Si(001), 0.5 Å into the amorphous SiO₂ from interface 2", "HSE06": -0.61, "r²SCAN": -0.68, "PBEsol": -0.66}, {"member": "O252 in a stack of Hf₀.₅Zr₀.₅O₂/SiO₂ on Si(001), at interface 2", "HSE06": -0.3, "r²SCAN": -0.39, "PBEsol": -0.36}], "agreement": {"margin": 0.1, "all methods": {"on_each_member's_sign": {"agree": 2, "disagree": 0}, "on_each_pair's_order": {"agree": 1, "disagree": 0}}, "r²SCAN against HSE06": {"on_each_member's_sign": {"agree": 2, "disagree": 0}, "on_each_pair's_order": {"agree": 1, "disagree": 0}, "mean_difference": -0.08, "mean_absolute_difference_as_percent_of_the_mean_size": 17.6, "mean_absolute_difference_in_changes_between_members_as_percent_of_their_mean_size": 6.5}, "PBEsol against HSE06": {"on_each_member's_sign": {"agree": 2, "disagree": 0}, "on_each_pair's_order": {"agree": 1, "disagree": 0}, "mean_difference": -0.055, "mean_absolute_difference_as_percent_of_the_mean_size": 12.1, "mean_absolute_difference_in_changes_between_members_as_percent_of_their_mean_size": 3.2}}}]}